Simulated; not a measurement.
{"formula": "SrMg2N2", "space_group": "P-3m1", "property": "dielectric response", "method": {"name": "r²SCAN perturbation theory, at 0 K", "program": "dft", "known_error": "In our tests against measurements, in r²SCAN, electronic permittivities of main-group and closed-shell compounds were typically 4% too high (65 crystals), and static ones under 20 were 4% off (85, mostly measured at room temperature)."}, "notes": ["The indices and the reflectance, at normal incidence, hold well below the gap and above the vibrations, and the polarisability is by Clausius and Mossotti's relation. A single permittivity is a mean over directions, and the single index and the reflectance follow from the mean electronic permittivity. The principal indices are listed lowest first, and the birefringence is their spread.", "Tensors have x along a and y in the plane of a and b, and a Born tensor is that of the atom at its site's listed position, with a row for each direction of the field.", "The listed frequencies are harmonic, at Γ and transverse, with each degenerate set given once. Stability away from Γ wasn't calculated.", "The remaining notes are on the crystal's structure and ground state.", "The gap in r²SCAN is typically 20 to 30% too narrow, by our tests."], "caution": "Some of these results are doubtful; see the notes after them.", "values": {"static_permittivity": 15.9, "electronic_permittivity": 5.35, "ionic_permittivity": 10.6, "refractive_index": 2.31, "principal_refractive_indices": [2.285, 2.285, 2.366], "birefringence": 0.081, "reflectance_below_the_gap": 0.157, "electronic_polarisability_Å3_per_formula_unit": 10.1, "static_permittivity_tensor": [[14.4, 0, 0], [0, 14.4, 0], [0, 0, 19.1]], "electronic_permittivity_tensor": [[5.22, 0, 0], [0, 5.22, 0], [0, 0, 5.6]], "born_charges_e": [{"site": "Sr", "mean": 2.38, "tensor": [[2.3, 0, 0], [0, 2.3, 0], [0, 0, 2.55]]}, {"site": "Mg", "mean": 1.7, "tensor": [[1.68, 0, 0], [0, 1.68, 0], [0, 0, 1.75]]}, {"site": "N", "mean": -2.89, "tensor": [[-2.83, 0, 0], [0, -2.83, 0], [0, 0, -3.03]]}], "infrared_active_frequencies_cm-1": [139, 225, 402, 428], "permittivity_that_each_adds": [2.81, 3.2, 1.31, 3.29], "other_optical_frequencies_cm-1": [280, 361, 430, 509], "highest_polar_longitudinal_frequency_cm-1": 604}, "structure": {"cell": {"a": 3.612, "c": 6.346}, "sites": [["Sr", "1a", 0, 0, 0], ["Mg", "2d", "1/3", "2/3", 0.3694], ["N", "2d", "1/3", "2/3", 0.7195]], "relaxed_in": "r²SCAN", "starting_structure": "a calculated one from the Materials Project"}, "ground_state": {"method": "r²SCAN", "program": "dft", "energy_above_hull_meV_per_atom": 0, "magnetic_order": "none"}, "notes_on_the_results": {"notes": ["The k-mesh may be coarse for the vibrations. It wasn't refined further, since a small error in their forces would change the static permittivity by under 4%.", "Of the 10.6 that the ions add to the mean permittivity, 3.29 comes from the vibration at 428 cm⁻¹ (kinetic energy 64% N and 36% Mg), 3.20 from that at 225 cm⁻¹ (51% N and 40% Sr) and 2.81 from that at 139 cm⁻¹ (47% Sr, 35% Mg and 19% N). The polar vibrations' mean frequency, weighted by what each adds and taken over inverse squares, is 213 cm⁻¹.", "The lowest optical vibration's kinetic energy is 47% Sr, 35% Mg and 19% N, and the highest one's 83% N and 17% Mg.", "The structure's symmetry forbids piezoelectricity."]}, "run_times": {"this_property": ["r²SCAN DFPT Γ-point phonons, permittivity and Born charges with their ground state (5 atoms, 243 k-points, 243-point k-mesh for the density and further k-points of its own for the field's response): 26 s on 4 vCPUs (AMD EPYC)."]}}